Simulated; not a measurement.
{"material": "amorphous SiO₂/largely crystalline HfO₂ with an oxide layer of Sr, at 3.6×10¹⁴ cations/cm²", "family": "thinner and thicker dipole layers between amorphous silica and largely crystalline hafnia", "design": {"dopant": "Sr", "codopant": null, "share": 50, "cations": 4}, "added_cations_1e14_per_cm2": {"Sr": 3.63}, "method": "Learned potentials made this structure. NEP89 quenched the two films, and PET-MAD relaxed them, and then, with every mass set to 25 u, melted the middle of the stack at 5000 K, held it at 3200 K for 4.5 ps, cooled it to 1400 K in 9 ps and then to 100 K, and relaxed it. r²SCAN at 500 eV (PAW, Γ point, dipole correction) then relaxed it for up to 12 steps, towards 0.12 eV/Å. Atoms tagged 0 stayed where the potentials put them, and those tagged 2 moved as one body. The undoped stacks' and crystalline oxides' values were calculated beforehand in the DFT code, with the same PAW files. A threshold shift is the vacuum step of a blank, which is the same stack with a layer of HfO₂, less this stack's. The blank's layer has as many cations as this one. What HSE06 adds to the blank is taken from a blank with eight. No cell was tested for whether bonds still join the silica to the hafnia.", "check_against_measurements": "At this dose the method failed its check. With La, Al and Y, mean shifts from the blank were 0.165 V off, where predicting no shift gives 0.166, though the three came out in the measured order. From the stack with no layer, which wasn't the check's zero, they were 0.05 V off. The measured values were interpolated or scaled from other doses, and the other elements and quantities are unchecked at this one. Measured with Sr alone, in other stacks: the most negative of five caps of unknown dose (Kirsch et al., Applied Physics Letters, 2008), whose shifts were 0.25 to 0.6 V in size (Sivasubramani et al., VLSI Symposium 2007).", "limits": "There is no silicon channel, gate metal or fixed charge, and the layer was put at the interface by hand. The potentials have no explicit long-range electrostatics. PET-MAD's energies favour large dipoles more than r²SCAN's do, so it probably exaggerates differences between layers. The slab's free faces can set its gap. The melt's height is fixed by an assumed volume for each oxide, which the added thickness mostly repeats.", "note": "This is one small glass. Its step scatters from glass to glass by 0.6 to 1.2 V, depending on the layer, so only the mean of many is a prediction. A state's shares are as the DFT code divides it among the atoms, and another division would give other shares.", "zero_of_the_shifts": "The blank only adds HfO₂ to HfO₂, which should shift nothing, yet its vacuum step lies 0.21 ± 0.05 V from that of the stack with no layer, for an unknown cause. So the zero of these shifts is unsure by about that much, and those from the blank were mostly more negative than the measured ones.", "threshold_shift_of_all_cells_V": {"mean": -0.639, "standard_error": 0.076, "cells": 128, "mean_from_the_stack_with_no_layer": -0.425}, "r2SCAN": {"vacuum_step_hafnia_less_silica_eV": 0.237, "slab_gap_eV": 3.4, "highest_filled_state_shares": {"Si": 0.0, "O": 0.93, "Hf": 0.04, "Sr": 0.02}, "lowest_empty_state_shares": {"Si": 0.31, "O": 0.65, "Hf": 0.0, "Sr": 0.03}, "threshold_shift_V": -1.796, "largest_force_left_eV_per_angstrom": 0.109, "dopants": {"Sr": {"effective_coordination_number": 4.87, "oxygen_bond_angstrom": 2.493, "share_of_its_oxygens_on_Si": 0.72, "share_of_its_oxygens_on_Hf": 0.44}}, "Si_O_Si_bridges": 42, "oxygens_on_one_Si": 11, "O_O_bonds": 0}, "structure_from_the_learned_potentials": {"cell_angstrom": [10.5, 10.5, 28.0], "elements": "Si O Si O Si O Si Si O O O Si O Si O O O Si O O O O Si O Si O O O O Si O O O O O O Si Si Si Si Si O O O O O Si O O O O O O O O O Si O O O Si Si O O O Si O Si O O Si Si O O Hf Hf O O Hf O Hf O O O O Hf Hf O Hf O Hf O O Hf O O O O O Hf O Hf O O O O Hf O O O O Hf O O Hf O O Hf Hf O O Hf O Hf Hf O Hf O O O Hf O O O Hf O O O O O O Hf Hf O Sr Sr Sr O O O O Sr", "tags": "01010000111111011111110110011001001011101000011110000010000101001101001012122112212112211222111221112121111122121111221112221212122122122212122211111111", "positions_angstrom": [[3.743, 9.258, 7.365], [5.882, 10.373, 12.693], [0.996, 9.025, 6.524], [3.04, 2.074, 10.763], [5.669, 6.847, 7.531], [3.729, 0.395, 7.579], [1.188, 6.043, 6.204], [9.689, 3.949, 5.973], [9.24, 9.312, 12.618], [1.72, 8.593, 12.602], [5.315, 4.35, 15.133], [8.733, 1.409, 9.435], [1.157, 7.582, 10.225], [3.713, 5.709, 11.577], [6.398, 7.084, 8.956], [7.822, 7.438, 13.573], [4.942, 2.392, 13.171], [4.432, 3.742, 13.922], [10.326, 4.598, 10.142], [9.092, 0.375, 10.627], [4.353, 4.893, 12.811], [2.121, 5.935, 12.007], [3.985, 4.706, 6.326], [9.055, 4.154, 12.506], [2.428, 2.67, 15.827], [5.349, 4.508, 5.4], [6.988, 3.467, 7.234], [8.562, 2.806, 10.177], [3.298, 0.218, 12.96], [10.188, 5.199, 8.638], [9.614, 4.097, 7.6], [0.702, 0.589, 12.36], [8.946, 6.193, 8.923], [3.477, 3.138, 6.564], [4.399, 7.08, 11.262], [4.702, 2.614, 8.646], [4.813, 0.775, 13.485], [8.774, 7.786, 12.364], [3.858, 3.08, 9.971], [4.295, 1.884, 7.261], [8.891, 4.185, 10.95], [2.595, 9.152, 6.216], [4.532, 5.652, 7.576], [8.241, 4.316, 5.267], [0.747, 9.041, 8.134], [3.878, 4.645, 10.268], [1.19, 7.248, 11.825], [7.931, 7.752, 10.905], [10.154, 6.918, 12.247], [8.18, 1.117, 6.229], [0.695, 7.567, 5.857], [9.844, 1.242, 8.239], [0.072, 10.287, 6.035], [0.232, 5.026, 5.387], [2.11, 10.004, 10.495], [2.716, 5.594, 5.8], [6.854, 4.629, 6.082], [5.634, 1.477, 6.449], [7.288, 1.22, 8.64], [8.92, 1.262, 13.325], [9.772, 1.103, 6.587], [9.566, 0.348, 12.216], [5.046, 8.304, 7.028], [3.22, 8.6, 8.758], [7.552, 5.142, 10.653], [7.687, 6.528, 9.841], [6.85, 6.189, 6.592], [1.742, 8.84, 9.422], [0.929, 5.877, 7.815], [10.278, 2.436, 5.789], [2.022, 10.151, 12.138], [7.044, 1.832, 7.144], [6.867, 1.083, 18.696], [3.023, 2.938, 20.72], [5.354, 1.013, 17.18], [1.774, 6.43, 22.306], [5.877, 4.685, 22.73], [9.403, 8.23, 19.088], [2.731, 9.968, 18.603], [0.628, 4.681, 22.733], [1.775, 2.933, 22.306], [4.152, 1.187, 19.021], [8.272, 2.932, 20.72], [9.39, 1.039, 19.059], [9.286, 6.614, 17.055], [9.686, 8.181, 21.202], [7.024, 2.933, 22.307], [4.114, 6.468, 17.137], [2.724, 3.05, 18.676], [0.63, 8.181, 22.726], [4.437, 8.185, 21.202], [5.551, 9.934, 20.917], [4.204, 4.533, 18.867], [5.46, 4.779, 17.184], [1.816, 3.774, 16.84], [0.63, 1.183, 22.729], [8.271, 6.436, 20.72], [10.037, 4.587, 15.307], [1.298, 6.524, 17.083], [5.356, 8.124, 17.511], [3.07, 4.686, 22.678], [8.0, 6.405, 18.583], [0.3, 6.429, 20.917], [3.698, 2.321, 16.788], [4.149, 8.155, 19.121], [1.636, 8.173, 18.971], [7.98, 9.9, 18.574], [6.852, 8.138, 18.884], [0.302, 2.933, 20.916], [3.021, 9.932, 20.718], [1.298, 9.812, 17.109], [9.687, 4.681, 21.203], [1.608, 4.712, 19.035], [6.879, 4.691, 18.704], [0.065, 1.022, 17.289], [9.471, 2.795, 17.205], [8.321, 1.186, 22.678], [1.773, 9.931, 22.303], [0.187, 8.169, 17.533], [1.581, 1.333, 18.601], [4.093, 9.77, 17.168], [9.687, 1.184, 21.202], [5.879, 1.183, 22.732], [7.023, 6.434, 22.305], [7.951, 2.882, 18.549], [3.072, 8.183, 22.677], [2.686, 6.397, 18.61], [3.071, 1.185, 22.671], [6.613, 6.447, 16.893], [8.318, 4.684, 22.675], [4.437, 4.684, 21.203], [9.357, 4.742, 18.972], [8.322, 8.184, 22.678], [8.271, 9.935, 20.721], [0.029, 4.838, 17.15], [5.551, 2.934, 20.918], [3.022, 6.434, 20.72], [5.88, 8.186, 22.729], [6.404, 2.869, 17.074], [0.298, 9.932, 20.916], [2.889, 3.34, 14.423], [4.439, 1.183, 21.201], [7.025, 9.933, 22.307], [5.55, 6.435, 20.915], [7.519, 9.962, 14.54], [0.271, 3.006, 13.62], [7.921, 5.245, 14.482], [9.289, 9.899, 16.956], [5.192, 0.686, 15.072], [1.22, 1.636, 15.598], [6.602, 9.757, 16.919], [5.474, 8.999, 10.825]]}, "structure_after_r2SCAN": {"cell_angstrom": [10.5, 10.5, 28.0], "elements": "Si O Si O Si O Si Si O O O Si O Si O O O Si O O O O Si O Si O O O O Si O O O O O O Si Si Si Si Si O O O O O Si O O O O O O O O O Si O O O Si Si O O O Si O Si O O Si Si O O Hf Hf O O Hf O Hf O O O O Hf Hf O Hf O Hf O O Hf O O O O O Hf O Hf O O O O Hf O O O O Hf O O Hf O O Hf Hf O O Hf O Hf Hf O Hf O O O Hf O O O Hf O O O O O O Hf Hf O Sr Sr Sr O O O O Sr", "tags": "01010000111111011111110110011001001011101000011110000010000101001101001012122112212112211222111221112121111122121111221112221212122122122212122211111111", "positions_angstrom": [[3.743, 9.258, 7.365], [5.779, 9.989, 12.637], [0.996, 9.025, 6.524], [2.935, 1.905, 10.637], [5.669, 6.847, 7.531], [3.729, 0.395, 7.579], [1.188, 6.043, 6.204], [9.689, 3.949, 5.973], [9.092, 9.066, 12.605], [1.568, 8.344, 12.574], [5.08, 3.782, 15.076], [8.731, 1.273, 9.44], [1.163, 7.409, 10.148], [3.569, 5.44, 11.646], [6.398, 7.084, 8.956], [7.812, 7.141, 13.669], [4.843, 1.967, 13.076], [4.199, 3.234, 13.858], [10.297, 4.539, 10.113], [9.011, 0.103, 10.527], [4.064, 4.444, 12.809], [1.974, 5.708, 11.969], [3.985, 4.706, 6.326], [8.958, 4.124, 12.476], [2.165, 1.983, 15.69], [5.349, 4.508, 5.4], [6.988, 3.467, 7.234], [8.698, 2.602, 10.294], [3.169, -0.097, 12.93], [10.188, 5.199, 8.638], [9.614, 4.097, 7.6], [0.532, 0.323, 12.348], [8.946, 6.193, 8.923], [3.477, 3.138, 6.564], [4.344, 6.786, 11.455], [4.702, 2.614, 8.646], [4.702, 0.367, 13.431], [8.666, 7.525, 12.404], [3.775, 2.962, 9.946], [4.295, 1.884, 7.261], [8.872, 4.074, 10.918], [2.595, 9.152, 6.216], [4.532, 5.652, 7.576], [8.241, 4.316, 5.267], [0.747, 9.041, 8.134], [3.748, 4.517, 10.249], [1.08, 7.028, 11.748], [7.764, 7.504, 10.999], [10.041, 6.709, 12.114], [8.18, 1.117, 6.229], [0.695, 7.567, 5.857], [9.844, 1.242, 8.239], [0.072, 10.287, 6.035], [0.232, 5.026, 5.387], [2.0, 9.846, 10.52], [2.716, 5.594, 5.8], [6.854, 4.629, 6.082], [5.634, 1.477, 6.449], [7.288, 1.22, 8.64], [8.687, 1.037, 13.177], [9.772, 1.103, 6.587], [9.396, 0.085, 12.149], [5.046, 8.304, 7.028], [3.22, 8.6, 8.758], [7.499, 4.915, 10.444], [7.643, 6.393, 9.822], [6.85, 6.189, 6.592], [1.712, 8.727, 9.412], [0.929, 5.877, 7.815], [10.278, 2.436, 5.789], [1.86, 9.902, 12.154], [7.044, 1.832, 7.144], [6.564, 0.363, 18.61], [2.691, 2.186, 20.586], [5.059, 0.312, 17.12], [1.442, 5.677, 22.172], [5.546, 3.932, 22.596], [9.081, 7.5, 18.936], [2.427, 9.229, 18.462], [0.296, 3.928, 22.599], [1.443, 2.18, 22.172], [3.832, 0.435, 18.896], [7.941, 2.179, 20.586], [9.097, 0.29, 18.907], [8.969, 5.884, 16.932], [9.354, 7.428, 21.068], [6.693, 2.18, 22.173], [3.812, 5.74, 17.032], [2.394, 2.325, 18.552], [0.298, 7.428, 22.592], [4.105, 7.432, 21.068], [5.22, 9.181, 20.783], [3.869, 3.801, 18.762], [5.16, 4.066, 17.123], [1.522, 3.076, 16.694], [0.298, 0.43, 22.595], [7.94, 5.683, 20.586], [9.736, 3.949, 15.245], [0.993, 5.797, 16.958], [5.052, 7.416, 17.38], [2.739, 3.933, 22.544], [7.682, 5.702, 18.47], [-0.032, 5.676, 20.783], [3.406, 1.63, 16.686], [3.816, 7.436, 18.971], [1.306, 7.444, 18.834], [7.685, 9.179, 18.443], [6.524, 7.426, 18.761], [-0.029, 2.18, 20.782], [2.689, 9.179, 20.584], [1.001, 9.085, 16.965], [9.355, 3.928, 21.069], [1.263, 3.976, 18.895], [6.567, 3.984, 18.613], [-0.216, 0.308, 17.135], [9.171, 2.067, 17.073], [7.99, 0.433, 22.544], [1.442, 9.178, 22.169], [-0.113, 7.444, 17.39], [1.277, 0.605, 18.454], [3.791, 9.061, 17.017], [9.356, 0.43, 21.068], [5.547, 0.43, 22.598], [6.691, 5.681, 22.171], [7.656, 2.163, 18.433], [2.74, 7.43, 22.543], [2.373, 5.672, 18.481], [2.739, 0.432, 22.537], [6.318, 5.742, 16.786], [7.987, 3.931, 22.541], [4.105, 3.931, 21.069], [9.03, 3.996, 18.85], [7.99, 7.431, 22.544], [7.939, 9.182, 20.587], [-0.264, 4.113, 17.089], [5.219, 2.18, 20.784], [2.69, 5.68, 20.586], [5.548, 7.433, 22.595], [6.106, 2.161, 17.0], [-0.034, 9.179, 20.782], [2.682, 2.714, 14.321], [4.107, 0.43, 21.067], [6.693, 9.18, 22.173], [5.219, 5.682, 20.781], [7.38, 9.597, 14.558], [0.05, 2.674, 13.519], [7.711, 4.919, 14.58], [8.984, 9.212, 16.781], [5.023, 0.193, 15.005], [0.957, 0.958, 15.43], [6.303, 9.066, 16.806], [5.302, 8.703, 10.803]]}, "run_times": ["melt and quench of 2 cells with the learned potential PET-MAD, 64 runs (152 atoms): 2,214 to 6,472 s each on 4 vCPUs (AMD EPYC, Intel Xeon).", "r²SCAN relaxation, 128 runs (152 atoms): 79 to 532 s each on 16 vCPUs (AMD EPYC, Intel Xeon).", "HSE06 single point, 4 runs (152 atoms): 392 to 471 s each on 16 vCPUs (AMD EPYC)."]}